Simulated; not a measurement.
{"material": "Sc(0001) on Zr-ended ZrB₂(0001) (aluminium diboride structure)", "family": "metal films on borides", "design": {"metal": "Sc(0001)", "substrate": "ZrB2(0001):Zr"}, "interface": "Sc(0001) on Zr-ended ZrB₂(0001) (aluminium diboride structure)", "metal_structure": "hcp", "model": "A clean film on a clean face, at 0 K. It is strained to a common cell with at least six of its atoms to a layer, and never to a smaller one or a multiple of that, even where the two lattices match, so it usually meets the face at many different sites. The work of adhesion is the work to part them, or twice the metal's surface energy if that is less. The contact angle follows from it by the Young–Dupré equation.", "method": "r²SCAN+rVV10 with PAW at 450 eV, in the DFT code. The learned potential PET-MAD searched for the face's reconstruction and the film's placing, and DFT relaxed the lowest that it found, with the ceramic's lower half held and the film's outer layers rigid. There is no dipole correction. Each material's crystal and surface energy, and an insulator's band edges, were calculated once beforehand, and aren't among this design's timed runs.", "check_against_measurements": {"summary": "The work of adhesion was compared with published wetting, mostly read at second hand (Samsonov 1973, Passerone 2006 and 2007, and others). Nearly all is of liquid drops, whose works were divided by 0.78, the median ratio of the liquids' measured tensions to the calculated surface energies. On 18 pairs, changes were 1.21 J/m² off, against 1.36 for predicting none. All 18 were calculated to wet fully, though 13 were measured at over 90°, perhaps on oxidised faces. Each value is then twice the metal's surface energy, whatever the substrate. With one disputed pair, Cu on TiB₂, the method is no better than predicting no change. The height is unchecked. Those pairs are all on TiB₂, ZrB₂ and HfB₂, so the other borides are unchecked, as are films of Sb, Bi and compounds.", "properties": {"work of adhesion": {"bar": "missed, with an error in a change of 1.21 J/m² where at most 0.45 was allowed, and 55% of signs right where 80% were needed", "least_change_taken_as_resolved": "1.3 J/m²"}}}, "caution": "Some of these results are doubtful; see the notes after them.", "work_of_adhesion_J_per_m2": 3.0, "work_to_part_J_per_m2": 3.42, "work_to_part_before_sides_relax_J_per_m2": 3.46, "work_to_part_by_PET_MAD_J_per_m2": 3.13, "given_back_as_sides_relax_J_per_m2": {"film": 0.03, "ceramic": 0.01}, "contact_angle_degrees": 0, "metal_surface_energy_J_per_m2": 1.5, "ceramic_surface_energy_mean_of_both_faces_J_per_m2": 4.35, "first_layer_above_highest_ceramic_atom_angstrom": 2.83, "first_layer_to_nearest_ceramic_atom": {"Sc–B": {"least_angstrom": 4.54, "mean_angstrom": 4.62, "film_atoms": 7, "film_atoms_near_the_least": 6, "near_means_within_angstrom": 0.35}, "Sc–Zr": {"least_angstrom": 2.97, "mean_angstrom": 3.09, "film_atoms": 7, "film_atoms_near_the_least": 7, "near_means_within_angstrom": 0.35}}, "in_the_top_angstrom_of_a_cell_of_the_bare_face": "1 Zr", "area_angstrom2": 60.7, "film_principal_strains": [-0.0467, -0.0467], "angle_as_laid_between_film_shortest_in_plane_bond_and_face_shortest_repeat_degrees": 21.8, "k_mesh": [4, 4, 1], "structure_relaxed_by_PET_MAD": {"cell_angstrom": [[-6.328, -5.48, 0.0], [1.582, -8.22, 0.0], [0.0, 0.0, 30.61]], "elements": ["B", "B", "B", "B", "B", "B", "B", "B", "B", "B", "B", "B", "B", "B", "Zr", "Zr", "Zr", "Zr", "Zr", "Zr", "Zr", "B", "B", "B", "B", "B", "B", "B", "B", "B", "B", "B", "B", "B", "B", "Zr", "Zr", "Zr", "Zr", "Zr", "Zr", "Zr", "B", "B", "B", "B", "B", "B", "B", "B", "B", "B", "B", "B", "B", "B", "Zr", "Zr", "Zr", "Zr", "Zr", "Zr", "Zr", "Sc", "Sc", "Sc", "Sc", "Sc", "Sc", "Sc", "Sc", "Sc", "Sc", "Sc", "Sc", "Sc", "Sc", "Sc", "Sc", "Sc", "Sc", "Sc", "Sc", "Sc", "Sc", "Sc", "Sc", "Sc", "Sc", "Sc", "Sc"], "positions_angstrom": [[-3.163, -9.134, 5.5], [-4.745, -6.394, 5.5], [-1.581, -6.393, 5.5], [-3.163, -3.653, 5.5], [0.001, -3.653, 5.5], [0.001, -9.134, 5.5], [-4.745, -11.874, 5.5], [-1.583, -10.046, 5.5], [-3.165, -7.306, 5.5], [-0.001, -7.306, 5.5], [-1.583, -4.566, 5.5], [-4.746, -10.046, 5.5], [-0.001, -1.826, 5.5], [-4.747, -4.566, 5.5], [-3.164, -10.96, 7.142], [-4.746, -8.22, 7.142], [-1.582, -8.22, 7.142], [-3.164, -5.48, 7.142], [0.0, -5.48, 7.142], [-1.582, -2.74, 7.142], [-4.746, -13.7, 7.142], [-3.164, -9.134, 8.954], [-4.746, -6.394, 8.954], [-1.582, -6.393, 8.954], [-3.164, -3.653, 8.954], [0.0, -3.653, 8.954], [0.0, -9.134, 8.954], [-4.746, -11.874, 8.954], [-1.582, -10.047, 8.954], [-3.164, -7.307, 8.954], [0.0, -7.307, 8.954], [-1.582, -4.567, 8.954], [-4.746, -10.047, 8.954], [0.0, -1.827, 8.954], [-4.746, -4.567, 8.954], [-3.164, -10.958, 10.73], [-4.745, -8.218, 10.73], [-1.583, -8.217, 10.731], [-3.164, -5.476, 10.732], [0.0, -5.478, 10.735], [-1.582, -2.736, 10.731], [-0.001, 0.002, 10.731], [-3.165, -9.133, 12.509], [-4.746, -6.39, 12.51], [-1.585, -6.388, 12.508], [-3.158, -3.646, 12.51], [0.002, -3.65, 12.507], [-0.003, -9.125, 12.511], [-4.744, -11.873, 12.51], [-1.581, -10.042, 12.51], [-3.163, -7.297, 12.509], [-0.004, -7.305, 12.508], [-1.579, -4.558, 12.506], [-4.742, -10.045, 12.509], [0.004, -1.824, 12.509], [-4.748, -4.561, 12.511], [-3.148, -10.97, 14.253], [-4.73, -8.227, 14.238], [-1.613, -8.212, 14.245], [-3.168, -5.447, 14.233], [0.005, -5.486, 14.227], [-1.56, -2.711, 14.24], [1.574, -8.229, 14.249], [-3.394, -9.537, 17.068], [-2.926, -6.534, 17.134], [-2.571, -3.388, 17.099], [-0.377, -8.436, 17.094], [-0.011, -5.243, 17.209], [-5.934, -7.6, 17.082], [-3.833, -12.687, 17.102], [-2.731, -11.267, 19.813], [-2.255, -8.152, 19.813], [-1.828, -5.019, 19.796], [-1.374, -1.892, 19.805], [0.672, -6.966, 19.795], [-5.205, -9.302, 19.797], [-4.759, -6.185, 19.801], [-3.402, -9.56, 22.518], [-2.95, -6.428, 22.518], [-2.498, -3.296, 22.518], [-0.464, -8.385, 22.518], [-0.012, -5.254, 22.518], [-5.888, -7.602, 22.518], [-3.854, -12.691, 22.518], [-2.724, -11.256, 25.11], [-2.272, -8.124, 25.11], [-1.82, -4.993, 25.11], [-1.368, -1.861, 25.11], [0.666, -6.95, 25.11], [-5.21, -9.298, 25.11], [-4.758, -6.167, 25.11]]}, "structure_relaxed_by_DFT": {"cell_angstrom": [[-6.328, -5.48, 0.0], [1.582, -8.22, 0.0], [0.0, 0.0, 30.61]], "elements": ["B", "B", "B", "B", "B", "B", "B", "B", "B", "B", "B", "B", "B", "B", "Zr", "Zr", "Zr", "Zr", "Zr", "Zr", "Zr", "B", "B", "B", "B", "B", "B", "B", "B", "B", "B", "B", "B", "B", "B", "Zr", "Zr", "Zr", "Zr", "Zr", "Zr", "Zr", "B", "B", "B", "B", "B", "B", "B", "B", "B", "B", "B", "B", "B", "B", "Zr", "Zr", "Zr", "Zr", "Zr", "Zr", "Zr", "Sc", "Sc", "Sc", "Sc", "Sc", "Sc", "Sc", "Sc", "Sc", "Sc", "Sc", "Sc", "Sc", "Sc", "Sc", "Sc", "Sc", "Sc", "Sc", "Sc", "Sc", "Sc", "Sc", "Sc", "Sc", "Sc", "Sc", "Sc"], "positions_angstrom": [[-3.163, -9.134, 5.5], [-4.745, -6.394, 5.5], [-1.581, -6.393, 5.5], [-3.163, -3.653, 5.5], [0.001, -3.653, 5.5], [0.001, -9.134, 5.5], [-4.745, -11.874, 5.5], [-1.583, -10.046, 5.5], [-3.165, -7.306, 5.5], [-0.001, -7.306, 5.5], [-1.583, -4.566, 5.5], [-4.746, -10.046, 5.5], [-0.001, -1.826, 5.5], [-4.747, -4.566, 5.5], [-3.164, -10.96, 7.142], [-4.746, -8.22, 7.142], [-1.582, -8.22, 7.142], [-3.164, -5.48, 7.142], [0.0, -5.48, 7.142], [-1.582, -2.74, 7.142], [-4.746, -13.7, 7.142], [-3.164, -9.134, 8.954], [-4.746, -6.394, 8.954], [-1.582, -6.393, 8.954], [-3.164, -3.653, 8.954], [0.0, -3.653, 8.954], [0.0, -9.134, 8.954], [-4.746, -11.874, 8.954], [-1.582, -10.047, 8.954], [-3.164, -7.307, 8.954], [0.0, -7.307, 8.954], [-1.582, -4.567, 8.954], [-4.746, -10.047, 8.954], [0.0, -1.827, 8.954], [-4.746, -4.567, 8.954], [-3.165, -10.959, 10.735], [-4.746, -8.218, 10.737], [-1.584, -8.218, 10.737], [-3.164, -5.477, 10.738], [-0.001, -5.478, 10.742], [-1.581, -2.738, 10.737], [-0.001, 0.002, 10.736], [-3.166, -9.131, 12.508], [-4.747, -6.39, 12.513], [-1.586, -6.389, 12.51], [-3.163, -3.648, 12.509], [0.002, -3.648, 12.512], [-0.003, -9.129, 12.509], [-4.746, -11.873, 12.511], [-1.583, -10.042, 12.513], [-3.166, -7.3, 12.512], [-0.003, -7.306, 12.51], [-1.583, -4.559, 12.511], [-4.744, -10.043, 12.512], [0.002, -1.824, 12.508], [-4.748, -4.563, 12.509], [-3.158, -10.964, 14.224], [-4.732, -8.215, 14.228], [-1.601, -8.214, 14.22], [-3.173, -5.456, 14.217], [-0.0, -5.482, 14.188], [-1.572, -2.721, 14.22], [1.573, -8.228, 14.224], [-3.387, -9.548, 17.043], [-2.931, -6.593, 17.042], [-2.588, -3.412, 17.053], [-0.373, -8.47, 17.046], [-0.008, -5.261, 17.146], [-5.958, -7.607, 17.026], [-3.799, -12.711, 17.023], [-2.746, -11.27, 19.722], [-2.234, -8.16, 19.721], [-1.831, -5.04, 19.727], [-1.377, -1.925, 19.716], [0.681, -6.979, 19.727], [-5.206, -9.302, 19.725], [-4.754, -6.194, 19.734], [-3.401, -9.572, 22.391], [-2.949, -6.441, 22.391], [-2.497, -3.309, 22.391], [-0.463, -8.398, 22.391], [-0.011, -5.266, 22.391], [-5.887, -7.615, 22.391], [-3.853, -12.704, 22.391], [-2.723, -11.268, 24.983], [-2.271, -8.137, 24.983], [-1.819, -5.005, 24.983], [-1.367, -1.874, 24.983], [0.667, -6.962, 24.983], [-5.209, -9.311, 24.983], [-4.757, -6.18, 24.983]]}, "work_of_adhesion_is_capped": "The calculated work to part is larger than the metal's own work of cohesion, so the work of adhesion is the latter. The work to part is the interface's, and a margin of under about 0.1 J/m² doesn't settle which would break first.", "notes_on_the_results": {"known_limit": "The work to part is the strained film's, while the metal's surface energy is the unstrained one. The contact angle, the cap on the work of adhesion and any interface energy therefore mix the two, and may be biased where the strain changes the film's area by over 5%, as it does in this cell. The size of that bias wasn't calculated. "}, "run_times": ["search of a film's placings with PET-MAD (91 atoms): 47 s on 16 vCPUs (AMD EPYC).", "r²SCAN+rVV10 relaxation of a slab, 5 runs (28 to 91 atoms): 34 to 141 s each on 16 vCPUs (AMD EPYC, Intel Xeon)."]}